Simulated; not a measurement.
{"formula": "Nb3Mn8Rh", "space_group": "P3m1", "property": "magnetic ground state among collinear orders", "method": {"name": "r²SCAN", "program": "dft", "known_error": "On metals of V to Ni other than oxides and halides in our tests, it told rightly whether a magnet has a net moment or is an antiferromagnet in 82 of 96, made strong magnets' net moments 14% too large on average, and gave moments to 13 of 22 that have no magnetic order. Its competing phases and elements may have used any of our builds. Put on one zero, their energies agreed within 0.13 meV per atom in nine of ten, but about one magnetic run in fifty ended in another state."}, "notes": ["The moments are spins alone, and a site's is that within a sphere whose radius is about 0.4 of its atom's shortest bond.", "A label such as Nb1 counts that element's sites, in the structure's order.", "Plain r²SCAN's moments in the antiferromagnetic metals that we tested were about right where the measured ones are large, but 1 to 2 μB too high where those are about 2 μB or less. Plain r²SCAN also gives moments, small or large, to many metals that have no magnetic order.", "r²SCAN's large moments on Mn made several metals' volumes over 5% too large in our tests."], "caution": "Some of these results are doubtful; see the notes after them.", "structure": {"cell": {"a": 5.004, "c": 7.96}, "sites": [["Nb", "1a", 0, 0, 0], ["Nb", "1a", 0, 0, 0.3577], ["Nb", "1b", "1/3", "2/3", 0.5087], ["Mn", "1c", "2/3", "1/3", 0.4319], ["Mn", "1c", "2/3", "1/3", 0.9326], ["Mn", "3d", 0.4942, 0.5058, 0.1809], ["Mn", "3d", 0.8389, 0.1611, 0.6846], ["Rh", "1b", "1/3", "2/3", 0.8663]], "relaxed_in": "r²SCAN", "starting_structure": "a calculated one from the Alexandria database"}, "values": {"magnetic_order": "antiferromagnetic", "kind_of_order_is_decided_in_this_method": true, "net_moment_μB_per_formula_unit": 0.0, "site_moments_μB": {"Nb1": [0.31, -0.31], "Nb2": [0.07, -0.07], "Nb3": [0.22, -0.22], "Mn1": [2.92, -2.92], "Mn2": [3.04, -3.04], "Mn3": [3.03, -3.03, 3.0, -3.0], "Mn4": [3.12, -3.12, 3.09, -3.09], "Rh": [0.07, -0.07]}, "list_of_orders": [{"order": "the ground state's order (spins opposed in 2/3 of the Mn3–Mn3 pairs at 2.42 Å, all of the Mn2–Mn4 pairs at 2.48 Å, all of the Mn2–Mn3 pairs at 2.48 Å and all of the Mn1–Mn3 pairs at 2.50 Å)", "energy_meV_per_magnetic_atom": -258}, {"order": "spins opposed in 2/3 of the Mn3–Mn3 pairs at 2.42 Å, all of the Mn2–Mn4 pairs at 2.48 Å, none of the Mn2–Mn3 pairs at 2.48 Å and all of the Mn1–Mn3 pairs at 2.50 Å", "energy_meV_per_magnetic_atom": -224}, {"order": "spins opposed in 2/3 of the Mn3–Mn3 pairs at 2.42 Å, all of the Mn2–Mn4 pairs at 2.48 Å, all of the Mn2–Mn3 pairs at 2.48 Å and none of the Mn1–Mn3 pairs at 2.50 Å", "energy_meV_per_magnetic_atom": -219}, {"order": "parallel spins on Mn1, Mn2, Mn3 and Mn4 with Nb1, Nb2 and Nb3 opposed", "energy_meV_per_magnetic_atom": 0}]}, "ground_state": {"method": "r²SCAN", "program": "dft", "energy_above_hull_meV_per_atom": 80}, "notes_on_the_results": {"notes": ["By their coarse meshes of k-points, the list's energies can be several meV off.", "Spins are opposed in 2/3 of the Mn3–Mn3 pairs at 2.42 Å and in 2/3 of the Mn4–Mn4 pairs at 2.42 Å.", "This is the lowest state found from 68 collinear starts. The list's distances and energies, per Mn, are from rougher runs with fewer k-points, on one structure close to the final one. With the two compared states relaxed and with the full k-points, this state lies 86 meV per Mn below the state that parallel spins led to. Some spins of a parallel start turned over by themselves, so there is no relaxed parallel state to compare with. The list leaves out further states, from −188 up.", "By our own fit to the orders' energies, the couplings compete. So a non-collinear order, which this search leaves out, is likely to be lower.", "In its magnetic order, a distortion strains the crystal by up to 1.3% and shifts atoms by up to 0.09 Å, which is averaged out in the structure that is given."]}}